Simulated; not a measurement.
{"formula": "Ag6GeO4(SO4)", "space_group": "I4_1/amd", "property": "effective masses", "method": {"name": "HSE06 with spin–orbit coupling and without phonons, as the bare bands' conductivity masses, averaged over each edge's carriers at 300 K", "program": "dft"}, "notes": ["The remaining notes are on the crystal's structure and ground state.", "r²SCAN puts Cu's and Ag's filled d levels too high, so such a compound's gap is typically 0.8 to 1.5 eV too narrow, and can close."], "caution": "Some of these results are doubtful; see the notes after them.", "structure": {"origin_choice": 2, "cell": {"a": 6.981, "c": 18.296}, "sites": [["Ag", "8e", 0, 0.25, 0.1076], ["Ag", "16f", 0.2096, 0, 0], ["Ge", "4a", 0, 0.75, 0.125], ["S", "4b", 0, 0.25, 0.375], ["O", "16h", 0, 0.0413, 0.8209], ["O", "16h", 0, 0.0758, 0.4217]], "relaxed_in": "r²SCAN", "starting_structure": "a measured one from the Crystallography Open Database"}, "values": {"electron_mass_mₑ": 0.61, "electron_mass_in_the_lightest_direction_mₑ": 0.49, "electron_mass_in_the_heaviest_direction_mₑ": 0.69, "electron_density_of_states_mass_mₑ": 0.6, "effective_density_of_conduction_states_at_300_K_per_cm3": 1.2e+19, "hole_mass_mₑ": 1.3, "hole_mass_in_the_lightest_direction_mₑ": 1.1, "hole_mass_in_the_heaviest_direction_mₑ": 2.0, "hole_density_of_states_mass_mₑ": 1.3, "effective_density_of_valence_states_at_300_K_per_cm3": 3.8e+19}, "ground_state": {"method": "r²SCAN", "program": "dft", "energy_above_hull_meV_per_atom": 0, "magnetic_order": "none"}, "notes_on_the_results": {"notes": ["Electrons at 300 K, from the DFT code's levels in HSE06, with spin–orbit coupling. The sums are on a k-mesh of 4,096 points, which is filled where there are carriers. HSE06's levels were found at 47 distinct points, and give a gap of 0.78 eV. The electrons lie in one valley at Γ.", "Over all their valleys, the conductivity mass is 0.69 mₑ in the ab plane and 0.49 along c, with a harmonic mean of 0.61. The density-of-states mass is 0.60 mₑ, and so the complexity factor is 1.0, which is that mass over the conductivity mass's harmonic mean in all three directions, both unrounded, to the power 3/2. Among the calculated states within 0.1 eV of the edge, the next band lies at least 1.67 eV higher at the same wavevector.", "Holes at 300 K, from the DFT code's levels in HSE06, with spin–orbit coupling. The sums are on a k-mesh of 1,728 points, which is filled where there are carriers. HSE06's levels were found at 56 distinct points, and give a gap of 0.78 eV. The holes lie in one valley at Γ.", "Over all their valleys, the conductivity mass is 1.14 mₑ in the ab plane and 1.98 along c, with a harmonic mean of 1.32. The density-of-states mass is 1.31 mₑ, and so the complexity factor is 1.0, which is that mass over the conductivity mass's harmonic mean in all three directions, both unrounded, to the power 3/2. Among the calculated states within 0.1 eV of the edge, the next band lies at least 0.26 eV lower at the same wavevector."], "on_the_method": {"known_error": "We have no test on so narrow a gap, and in our tests on 15 crystals without moments and with gaps over 1 eV, HSE06's electron masses were typically 10% from the measured ones, while holes' are less sure."}}, "run_times": {"this_property": ["HSE06 single point with band energies, 2 runs (32 atoms, 32 k-points): 77 s (bands at 2 k-points) and 3.4 min (bands at 3 k-points) on 32 vCPUs.", "HSE06 single point (32 atoms, 32 k-points): 3.1 min on 16 vCPUs (AMD EPYC).", "r²SCAN single point with band energies, 2 runs (32 atoms, 16 k-points, bands at 25 k-points): 15 to 16 s each on 16 vCPUs.", "HSE06+SOC single point with band energies, 20 runs (32 atoms, 9 k-points): from 4.2 min (bands at 3 k-points) to 20 min (bands at 7 k-points) on 32 vCPUs, summing to 3.3 h.", "Together these used 108 vCPU-hours."]}}